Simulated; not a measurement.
{"formula": "C4H6N4O7", "space_group": "P-1", "property": "refractive index and optical absorption", "method": {"name": "r²SCAN+rVV10 by independent particles, moved to HSE06's gap, without excitons, local fields, phonons or spin–orbit coupling", "program": "dft", "known_error": "In our tests on three crystals of molecules or rare-gas atoms the refractive index was 6 to 9% too high, partly because their relaxed cells are denser than the measured ones."}, "notes": ["Local fields, which are strong in a molecule or a molecular ion, would lower the index most along its bonds, and can halve the birefringence, though they hardly changed a carbonate's.", "The onsets rest on HSE06's gap, which is too narrow in such crystals, and leave out excitons, which lower a real edge and so take back much of that error, or reverse it. In our two tests, that gap lay 0.3 and 0.4 eV above the measured edge of absorption.", "Coordinates of k are in the reciprocal axes of the conventional cell.", "The remaining notes are on the crystal's structure and ground state.", "In a crystal of molecules, the gap in r²SCAN+rVV10 was typically 35 to 45% narrower than by G₀W₀ in our tests."], "values": {"refractive_index_at_long_wavelengths": 1.71, "electronic_permittivity": 2.93, "refractive_index_at_589_nm": 1.75, "refractive_index_at_589_nm_by_polarisation": {"at 23° from a": 1.6, "at 30° from b": 1.77, "at 41° from c": 1.86}, "birefringence_at_long_wavelengths": 0.23, "birefringence_at_589_nm": 0.251, "abbe_number": 29, "onset_of_direct_absorption_at_1_per_μm_eV": 3.49, "onset_above_band_gap_eV": 0.03, "onset_of_direct_absorption_at_10_per_μm_eV": 4.85, "direct_absorption_at_589_nm_per_μm": 0, "efficiency_of_an_ideal_solar_cell_0.5_μm_thick_by_direct_absorption_percent": 1.0}, "structure": {"cell": {"a": 5.99, "b": 7.463, "c": 8.696, "alpha": 81.23, "beta": 87.52, "gamma": 88.48}, "sites": [["C", "2i", 0.1033, 0.1938, 0.2354], ["C", "2i", 0.2524, 0.0541, 0.3226], ["C", "2i", 0.303, 0.8866, 0.2459], ["C", "2i", 0.3908, 0.7324, 0.364], ["H", "2i", 0.1521, 0.837, 0.2014], ["H", "2i", 0.1705, 0.014, 0.4366], ["H", "2i", 0.4056, 0.1215, 0.3439], ["H", "2i", 0.4241, 0.9143, 0.1482], ["H", "2i", 0.4322, 0.5081, 0.6254], ["H", "2i", 0.4527, 0.383, 0.8108], ["O", "2i", 0.014, 0.503, 0.7567], ["O", "2i", 0.144, 0.3503, 0.4469], ["O", "2i", 0.1626, 0.1564, 0.9764], ["O", "2i", 0.1901, 0.0075, 0.695], ["O", "2i", 0.2505, 0.7774, 0.8744], ["O", "2i", 0.3207, 0.3843, 0.0519], ["O", "2i", 0.3467, 0.7257, 0.5055], ["N", "2i", 0.0742, 0.3655, 0.3175], ["N", "2i", 0.1357, 0.8708, 0.7805], ["N", "2i", 0.1996, 0.2546, 0.0713], ["N", "2i", 0.492, 0.3961, 0.6958]], "relaxed_in": "r²SCAN+rVV10", "starting_structure": "a measured one from the Crystallography Open Database"}, "ground_state": {"method": "r²SCAN+rVV10", "program": "dft", "energy_above_hull_meV_per_atom": 616, "magnetic_order": "none"}, "notes_on_the_results": {"notes": ["Every transition is moved up by 1.35 eV, which makes the least direct gap 3.47 eV, as in HSE06. That is also its band gap, to within 0.02 eV.", "The transition across r²SCAN+rVV10's least direct gap, at a point near k = (0.22, 0.11, 0.06), is forbidden or nearly so: its Kane energy 2|p|²/m is under 0.01 eV. No transition at that point up to 3.0 eV higher has a mean Kane energy of 1 eV.", "Some polarisation reaches 1 per μm at 3.47 eV, and at 3.78 eV all of them do, a spread of 0.31 eV. The first polarisation lies at 24° from c and the last at 35° from b, 48° apart. In between, the strongest absorption falls back to 0.11 per μm, at 3.66 eV.", "Up to 10 eV, the mean ε₂, smoothed by 0.1 eV, has 5 peaks, of which the lowest in energy and the most prominent are 0.25 at 3.9 eV, 0.68 at 4.9 eV, 4.6 at 6.5 eV and 2.7 at 7.7 eV."]}, "run_times": {"this_property": ["HSE06 single point with band energies (42 atoms, 24 k-points, bands at 6 k-points): 45 s on 16 vCPUs (Intel Xeon).", "r²SCAN+rVV10 single point with independent-particle optics (42 atoms, 48 k-points, 12-point k-mesh for the optics, 181 bands, k·p interpolation between the k-points): 40 s on 16 vCPUs (Intel Xeon).", "r²SCAN+rVV10 single point with independent-particle optics (42 atoms, 48 k-points, 1 k-point for the optics, 54 empty bands): 33 s on 16 vCPUs (Intel Xeon).", "Together these used 31 vCPU-minutes."]}}